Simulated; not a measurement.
{"formula": "Ba3Fe2Ga2Al2O12", "space_group": "P2_1", "property": "relaxed structure and formation energy", "method": {"name": "r²SCAN+U (U = 2.5 eV on Fe)", "program": "dft", "known_error": "On oxides and halides with a U in our tests, it missed measured formation enthalpies by 0.03 eV per atom and volumes by 1% on average. Its competing phases and elements may have used any of our builds. Put on one zero, their energies agreed within 0.13 meV per atom in nine of ten, but about one magnetic run in fifty ended in another state."}, "notes": ["The hull is built from a list of measured and predicted phases of these elements, in the same method. Most of those were relaxed by a learned potential and then loosely by DFT, which in a few left the potential's cell as it was.", "The energies of the metals with a U, and of O₂, F₂ and Cl₂, each have a shift that is fitted to measured formation enthalpies.", "A label such as Ba1 counts that element's sites, in the structure's order.", "Our list of phases has no other structure of this formula, so none was compared.", "The relaxed crystal is itself among the listed phases, one from the Materials Project.", "In our tests on oxides, the gap in r²SCAN with a U missed measured ones by 0.5 eV on average, and was about as often too wide as too narrow.", "r²SCAN+U can choose the wrong magnetic order, or give one to a crystal that really has none."], "caution": "Some of these results are doubtful; see the notes after them.", "values": {"formation_energy_eV_per_atom": -2.676, "energy_above_hull_meV_per_atom": 32, "band_gap_eV": 3.59, "gap_is_direct": true, "least_direct_gap_eV": 3.59, "density_g_per_cm3": 4.59, "volume_Å3_per_atom": 15.67, "magnetic_order": "antiferromagnetic", "kind_of_order_is_decided_in_this_method": true, "net_moment_μB_per_formula_unit": 0.0, "dimensions_of_bonding": 3, "is_polar": true, "nearest_neighbours_Å": {"Al–O": 1.76, "Ga–O": 1.83, "Fe–O": 1.87, "Ba–O": 2.63}, "neighbours": {"Ba1": "9 O at 2.75 to 3.11 Å [2 more O at 3.72 to 3.75 Å]", "Ba2": "6 O at 2.68 to 2.79 Å [2 more O at 3.66 to 3.69 Å]", "Ba3": "9 O at 2.63 to 3.36 Å [3 more O at 4.01 to 4.11 Å]", "Fe1 and Fe2": "4 O at 1.87 to 1.88 Å [FeO₄ tetrahedron, angles 101 to 117°]", "Ga1 and Ga2": "4 O at 1.83 to 1.84 Å [GaO₄ tetrahedron, angles 102 to 118°]", "Al1 and Al2": "4 O at 1.76 to 1.77 Å [AlO₄ tetrahedron, angles 104 to 116°]", "O1": "1 Al at 1.76 Å, 1 Ga at 1.84 Å (Al–O–Ga 147°) and 2 Ba at 2.65 and 3.02 Å", "O2 and O3": "1 Al at 1.76 to 1.77 Å, 1 Ga at 1.83 to 1.84 Å (Al–O–Ga 123 to 130°) and 2 Ba at 2.78 to 3.05 Å", "O4 and O11": "1 Ga at 1.84 Å, 1 Fe at 1.88 Å (Ga–O–Fe 124 to 125°) and 2 Ba at 2.74 to 3.00 Å", "O5": "2 Al at 1.76 Å (125° apart) and 2 Ba at 2.72 and 3.35 Å", "O6 and O8": "1 Ga at 1.84 Å, 1 Fe at 1.87 Å (Ga–O–Fe 121 to 145°) and 2 Ba (1 at 2.65 to 2.71 and 1 at 2.99 to 3.16 Å)", "O7 and O12": "1 Al at 1.76 to 1.77 Å, 1 Fe at 1.87 to 1.88 Å (Al–O–Fe 124 to 131°) and 2 Ba at 2.75 to 3.03 Å", "O9": "1 Al at 1.76 Å, 1 Fe at 1.87 Å (Al–O–Fe 146°) and 2 Ba at 2.63 and 3.11 Å", "O10": "1 Ga at 1.84 Å, 1 Fe at 1.87 Å (Ga–O–Fe 121°) and 2 Ba at 2.68 and 3.36 Å"}, "shortest_distances_of_other_pairs_Å": {"Al–Al": 3.12, "Ga–Al": 3.16, "Fe–Al": 3.21, "Fe–Ga": 3.22, "Ba–Fe": 3.45, "Ba–Ga": 3.46, "Ba–Al": 3.46}, "lowest_mixture_of_other_formulas": [{"formula": "BaAl2O4", "space_group": "P6_3", "share_of_atoms": 0.333, "formation_energy_eV_per_atom": -3.411, "structure_is_from": "the Materials Project"}, {"formula": "BaFe2O4", "space_group": "Cmc2_1", "share_of_atoms": 0.333, "formation_energy_eV_per_atom": -2.172, "structure_is_from": "the Materials Project"}, {"formula": "BaGa2O4", "space_group": "Cmc2_1", "share_of_atoms": 0.333, "formation_energy_eV_per_atom": -2.539, "structure_is_by_analogy": true}], "energy_above_that_mixture_meV_per_atom": 32}, "structure": {"cell": {"a": 9.274, "b": 8.824, "c": 9.251, "beta": 119.59}, "sites": [["Ba", "2a", 0.0004, 0.0139, 0.0009], ["Ba", "2a", 0.3315, 0.9879, 0.6595], ["Ba", "2a", 0.3364, 0.5, 0.672], ["Fe", "2a", 0.3403, 0.199, 0.0146], ["Fe", "2a", 0.3303, 0.6936, 0.3422], ["Ga", "2a", 0.0159, 0.304, 0.6768], ["Ga", "2a", 0.3261, 0.7979, 0.006], ["Al", "2a", 0.0106, 0.6948, 0.6728], ["Al", "2a", 0.3127, 0.301, 0.333], ["O", "2a", 0.0749, 0.5051, 0.7163], ["O", "2a", 0.0907, 0.763, 0.5471], ["O", "2a", 0.1018, 0.781, 0.87], ["O", "2a", 0.118, 0.7799, 0.2304], ["O", "2a", 0.2061, 0.2007, 0.4154], ["O", "2a", 0.218, 0.2077, 0.7821], ["O", "2a", 0.2282, 0.283, 0.1163], ["O", "2a", 0.3534, 0.9959, 0.0789], ["O", "2a", 0.2838, 0.4923, 0.3654], ["O", "2a", 0.422, 0.6903, 0.2015], ["O", "2a", 0.4366, 0.7604, 0.8904], ["O", "2a", 0.4729, 0.7591, 0.5611]], "relaxed_in": "r²SCAN+U (U = 2.5 eV on Fe)", "before_relaxation": {"source": "a calculated one from the Materials Project", "space_group": "P2_1", "cell": {"a": 9.317, "b": 9.095, "c": 9.346, "beta": 119.54}, "sites": [["Ba", "2a", 0.0072, 0, 0.0108], ["Ba", "2a", 0.3337, 0.9921, 0.6584], ["Ba", "2a", 0.3409, 0.4952, 0.671], ["Fe", "2a", 0.3304, 0.2011, 0.0033], ["Fe", "2a", 0.3422, 0.692, 0.3486], ["Ga", "2a", 0.0029, 0.2976, 0.6609], ["Ga", "2a", 0.3308, 0.797, 0.0055], ["Al", "2a", 0.0065, 0.6919, 0.6721], ["Al", "2a", 0.3218, 0.2993, 0.3292], ["O", "2a", 0.0298, 0.4994, 0.6798], ["O", "2a", 0.1054, 0.7568, 0.5628], ["O", "2a", 0.1093, 0.7504, 0.8819], ["O", "2a", 0.1197, 0.7555, 0.2359], ["O", "2a", 0.2077, 0.2296, 0.4195], ["O", "2a", 0.2171, 0.2257, 0.7718], ["O", "2a", 0.2204, 0.2772, 0.1118], ["O", "2a", 0.3331, 0.9984, 0.0463], ["O", "2a", 0.3406, 0.4891, 0.3708], ["O", "2a", 0.4456, 0.7268, 0.2207], ["O", "2a", 0.4456, 0.7612, 0.8942], ["O", "2a", 0.4694, 0.7396, 0.575]]}}, "notes_on_the_results": {"notes": ["DFT reaches this structure both by itself and after a learned potential has taken the relaxation's first steps. No distortion of lower symmetry was looked for, except any that an order of spins or orbitals brings, so the crystal may be unstable against one.", "The crystal's relaxation moved far from the starting structure.", "Through their 9 O, Ba1 and Ba3 each share faces with 2 Ba, edges with 2 Fe, 2 Ga and 2 Al, and corners with 3 Ba, 2 Fe, 2 Ga and 2 Al. Through its 6 O, Ba2 shares faces with 2 Ba, and corners with 4 Fe, 4 Ga and 4 Al. Through its 4 O, Fe1 shares edges with 2 Ba, and corners with 4 Ba, 3 Ga and 1 Al. Through its 4 O, Fe2 shares edges with 2 Ba, and corners with 4 Ba, 2 Ga and 2 Al. Through its 4 O, Ga1 shares edges with 2 Ba, and corners with 4 Ba, 2 Fe and 2 Al. Through its 4 O, Ga2 shares edges with 2 Ba, and corners with 4 Ba, 3 Fe and 1 Al. Through its 4 O, Al1 shares edges with 2 Ba, and corners with 4 Ba, 3 Ga and 1 Al (Al–O–Al 125°). Through its 4 O, Al2 shares edges with 2 Ba, and corners with 4 Ba, 3 Fe and 1 Al (Al–O–Al 125°).", "The formation energy is relative to bcc Ba, Fe's fitted energy, α-Ga, fcc Al and O₂'s fitted energy.", "Occupations of the d shells' natural orbitals, out of 1 for each spin, with U = 2.5 eV on Fe: Fe1, majority 1.00 × 2, 0.99 × 3 and minority 0.22, 0.21 × 2, 0.13, 0.12; Fe2, majority 1.00 × 2, 0.99 × 3 and minority 0.22, 0.21, 0.20, 0.13, 0.12.", "The band gap is direct, at Γ. The conduction bands are as low at the zone-boundary point k = (0, 0.5, 0), to within 0.01 eV. Here k is in the reciprocal axes of the conventional cell."]}, "run_times": {"relaxation_and_ground_state": ["The learned potential PET-OMat, first guess at the structure, which DFT may not use (42 atoms): 14 s on 4 vCPUs (AMD EPYC).", "r²SCAN+U single point, 26 runs (spin-polarised): from 17 s (42 atoms, 16 k-points, light settings) to 95 s (42 atoms, 64 k-points) on 16 vCPUs (AMD EPYC), summing to 15 min.", "r²SCAN+U single point (42 atoms, 16 k-points, light settings): 61 s on 4 vCPUs (AMD EPYC).", "r²SCAN+U relaxation, 2 runs (42 atoms, 16 k-points, spin-polarised): 32 s (6 steps) and 34 s (5 steps) on 16 vCPUs (AMD EPYC).", "r²SCAN+U single point with band energies, 2 runs (42 atoms, 64 k-points, spin-polarised): 2.0 min (bands at 29 k-points) and 3.3 min (bands at 94 k-points) on 16 vCPUs (AMD EPYC).", "Together these used 5.7 vCPU-hours."]}}